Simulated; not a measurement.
{"formula": "InTaO4", "space_group": "P2/c", "property": "relaxed structure and ground state", "method": {"name": "vdW-DF3-opt2", "program": "VASP 6.6.1", "in_general": "The crystal is relaxed with density functional theory in VASP, a plane-wave PAW code, using vdW-DF3-opt2, a nonlocal van der Waals functional, with spin. DFT starts from a learned potential's guess (PET-MAD or PET-OMat) where that lies near the starting structure, and from the starting structure too where the guess goes far. A few collinear magnetic orders are tried wherever a moment survives, and the relaxation keeps the starting symmetry unless such an order lowers it. All this is at 0 K, for perfectly ordered crystals, without zero-point energy, spin–orbit coupling or a Hubbard U. VASP gives the energies, forces and stresses, and our own optimiser moves the atoms and the cell, with the stress corrected for the finite cutoff."}, "values": {"volume_Å3_per_atom": 12.21, "density_g_per_cm3": 8.15, "formation_energy_eV_per_atom": -2.536, "band_gap_eV": 3.6, "least_direct_gap_eV": 3.79, "magnetic_order": "none"}, "structure": {"cell": {"a": 4.851, "b": 5.827, "c": 5.186, "beta": 91.26}, "sites": [["In", "2e", 0, 0.1773, 0.25], ["Ta", "2f", 0.5, 0.6727, 0.25], ["O", "4g", 0.241, 0.1195, 0.5991], ["O", "4g", 0.2851, 0.3981, 0.0634]], "relaxed_in": "vdW-DF3-opt2", "starting_structure": "a measured one from the Crystallography Open Database", "before_relaxation": {"space_group": "P2/c", "cell": {"a": 4.83, "b": 5.775, "c": 5.157, "beta": 91.43}, "sites": [["In", "2e", 0, 0.1784, 0.25], ["Ta", "2f", 0.5, 0.674, 0.25], ["O", "4g", 0.2398, 0.1191, 0.5986], ["O", "4g", 0.2848, 0.397, 0.0632]]}}, "measured": ["Measured at an unlisted temperature: a = 4.830 Å, b = 5.775 Å, c = 5.157 Å and β = 91.43° (Malingowski et al., Inorganic Chemistry, 2012; COD 4329321). The relaxed volume is 1.9% larger. In the measured cell, the relaxed fractional coordinates put every atom within 0.01 Å of its measured place."], "notes_on_the_results": {"notes": ["Relaxed InTaO₄: space group P2/c, 12 atoms in the primitive cell, 12.21 Å³ per atom, 8.15 g/cm³", "Neighbours: In has 6 O (2 at 2.14, 2 at 2.16 and 2 at 2.24 Å) [InO₆ octahedron, angles 79 to 106°]. Ta has 6 O (2 at 1.90, 2 at 1.99 and 2 at 2.13 Å) [TaO₆ octahedron, uneven bonds, angles 75 to 101°]. O1 has 1 Ta at 1.90 Å and 2 In at 2.16 and 2.24 Å. O2 has 2 Ta at 1.99 and 2.13 Å and 1 In at 2.14 Å. The shortest Ta–Ta distance is 3.28 Å, In–In 3.32 Å and In–Ta 3.62 Å.", "Formation energy: −2.536 eV per atom, from tetragonal In (space group I4/mmm), bcc Ta (space group Im-3m) and O₂ molecules.", "Magnetism: no moments survive from a start with parallel spins.", "Band gap (vdW-DF3-opt2): 3.60 eV, indirect, from a point near k = (0.33, 0, −0.25) to a point near k = (0.13, 0, 0.45). The least direct gap is 3.79 eV, at a point near k = (0.08, 0, 0.39). Here k is in the reciprocal axes of the conventional cell."]}, "run_times": {"this_calculation": ["VASP, vdW-DF3-opt2 single point, 2 runs (12 atoms): 86 s (36 k-points, spin-polarised, light settings) and 2.4 min (150 k-points) on 16 vCPUs (AMD EPYC).", "The learned potential PET-OMat, finite-difference Hessian to precondition DFT's relaxation (12 atoms): 8 s on 4 vCPUs (AMD EPYC).", "VASP, vdW-DF3-opt2 relaxation (12 atoms, 36 k-points, 3 steps): 2.4 min on 16 vCPUs (AMD EPYC).", "VASP, vdW-DF3-opt2 single point with band energies (12 atoms, 72 k-points, bands at 190 k-points): 4.1 min on 16 vCPUs (Intel Xeon).", "Together these used 2.8 vCPU-hours."]}}